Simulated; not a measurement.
{"formula": "BiCu3Cr4O12", "space_group": "Im-3", "property": "magnetocrystalline anisotropy and orbital moments", "method": {"name": "r²SCAN with spin–orbit coupling, by second variation with a local stand-in for r²SCAN's exchange–correlation kernel in the spins' response", "program": "dft", "known_error": "On 20 ferromagnetic metals in our tests, given their measured structures and orders, it had the measured easy direction for 15 and the anisotropy constant within a factor of two for 10, but another order can reverse its sign."}, "notes": ["The finest k-mesh has 216 points, with 113 empty bands and a smearing of 0.1 eV.", "In the calculated order, spins are opposed in all of the Cr–Cu pairs at 3.16 Å and in none of the Cr–Cr pairs at 3.65 Å. The real crystal's pattern can be another.", "The remaining notes are on the crystal's structure and ground state.", "r²SCAN+U can choose the wrong magnetic order, or give one to a crystal that really has none."], "caution": "The crystal's structure or ground state is in some doubt; see the notes after the results.", "values": {"anisotropy_constant_MJ_per_m3": null}, "structure": {"cell": {"a": 7.305}, "sites": [["Bi", "2a", 0, 0, 0], ["Cu", "6b", 0, 0.5, 0.5], ["Cr", "8c", 0.25, 0.25, 0.25], ["O", "24g", 0, 0.1804, 0.3015]], "relaxed_in": "r²SCAN+U (U = 3 eV on Cu and 1 eV on Cr)", "starting_structure": "a calculated one from the Alexandria database"}, "ground_state": {"method": "r²SCAN+U", "program": "dft", "energy_above_hull_meV_per_atom": 32, "magnetic_order": "ferrimagnetic"}, "notes_on_the_results": {"notes": ["None of the figures below is given as a value, since it is an oxide or a halide that comes out as a metal, which is often false and then spoils the anisotropy.", "Spin–orbit coupling is added to the collinear state by second variation. In r²SCAN the spin moments within atomic spheres are Cu −0.61, Cr 1.92, O −0.12 μB. This calculation leaves out the U, so its moments and gap differ from the ground state's. The net spin moment gives μ₀M = 0.36 T.", "Orbital moments within atomic spheres, in second variation, with the spins along a, and positive where parallel to the atom's spin: Bi 0.006; Cu 0.041; Cr −0.027 μB.", "The remaining notes are on the crystal's structure and ground state.", "The ground state's Fermi level lies about 0.9 eV below a gap of about 1.0 eV, with 3 holes between them for every 20 atoms.", "The crystal comes out as a metal with its U, which suits insulators: a U favours moments, and an order of charges or orbitals that would open a gap can be missed."]}, "run_times": {"this_property": ["r²SCAN single point with force-theorem magnetic anisotropy (20 atoms, 6×6×6 k-mesh, spin-polarised): 34 s on 16 vCPUs (AMD EPYC)."]}}